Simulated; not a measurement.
{"formula": "MgIrPtGa", "space_group": "F-43m", "property": "optical response and colour of a metal", "method": {"name": "r²SCAN", "program": "dft", "known_error": "In our tests on 21 metals, its reflectance near 633 nm missed the measured one by 4 percentage points in the median, but by 19 to 28 in copper, TiN and AuAl₂, and in an earlier test by 38 in VN."}, "notes": ["The spectrum is that of independent particles, without local fields or spin–orbit coupling. The free electrons' damping isn't calculated, but taken as 0.1 eV. The transitions between bands are smeared by 0.1 eV, and their lifetimes, which would smooth peaks and dips, are left out.", "A reflectance is a flat surface's at normal incidence, and the colour is that of its mirror reflection in daylight. They and ε are means over polarisations. The film is free-standing and has that mean ε, and the sunlight is AM1.5G. The sphere is far smaller than the wavelength, and a value for a range is a mean over photon energy.", "The lowest plasmon is taken as the first energy at which ε₁ rises through zero with an ε₂ under 2, or under 5 if that zero is sharp. The strongest peak of energy loss can lie far higher. Over 8 eV ε₁ often grazes zero, so the plasmon can be many eV wide, and another zero could have counted. Its energy hasn't been tested against measurement."], "structure": {"cell": {"a": 6.132}, "sites": [["Mg", "4a", 0, 0, 0], ["Ir", "4c", 0.25, 0.25, 0.25], ["Pt", "4d", 0.75, 0.75, 0.75], ["Ga", "4b", 0.5, 0.5, 0.5]], "relaxed_in": "r²SCAN", "starting_structure": "a calculated one from the Alexandria database"}, "values": {"unscreened_plasma_energy_of_free_electrons_eV": 5.4, "lowest_plasmon_eV": 19.43, "interband_onset_eV": null, "reflectance_percent": {"450 nm": 44, "550 nm": 52, "633 nm": 55, "650 nm": 56}, "permittivity_at_633_nm": {"ε1": -3.2, "ε2": 17}, "interband_ε2": {"0.5 eV": 49, "0.75 eV": 33, "1 eV": 27, "1.25 eV": 25, "1.5 eV": 21, "2 eV": 16, "3 eV": 11, "5 eV": 6.1}, "plasmonic_quality_−ε1/ε2_at_633_nm": 0.18, "colour_CIELAB": {"L*": 77, "a*": 0, "b*": 8, "C*": 8}, "sunlight_absorbed_by_an_opaque_piece_percent": 41, "daylight_through_a_10_nm_film_percent": 29, "absorption_of_a_small_sphere_in_water_um2_per_um3": {"400 to 700 nm": 19, "700 to 1350 nm": 5.9}, "mean_interband_ε2_from_800_to_2500_nm": 29}, "ground_state": {"method": "r²SCAN", "program": "dft", "energy_above_hull_meV_per_atom": 82, "magnetic_order": "none"}, "notes_on_the_results": {"notes": ["The mean ε₁ first rises through zero at 2.77 eV, but with an ε₂ of 11 that is too damped to count as a plasmon. The lowest zero that is sharp, or has little loss, is the plasmon at 19.43 eV.", "Up to 8 eV, the mean ε₂ of the transitions between bands has a local peak of 7.9 at 5.5 eV. It is already over 1 at 0.3 eV, the lowest energy that is looked at, so no onset is given. A clear window, in which it stays under 1 just above the plasmon, is looked for only where the plasmon lies under 5 eV.", "Between 0.5 and 5 eV, a small sphere of it in water absorbs with its most prominent peak at 4.96 eV, where its cross-section for each volume is 62 μm² per μm³ and ε is 0.22 + 6.3i. The sphere's plasmon needs ε₁ near −3.5 and a small ε₂."]}, "run_times": {"this_property": ["r²SCAN single point with independent-particle optics (4 atoms, 1,024 k-points, 60 bands, k·p interpolation between the k-points): 15 s on 4 vCPUs (Intel Xeon)."]}}